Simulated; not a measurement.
{"material": "amorphous Zr₀.₆Si₀.₄O₂ on monolayer WS₂", "family": "amorphous insulators on monolayer channels", "design": {"channel": "WS2", "host": "Zr", "guest": "Si", "share": 0.4, "nitrogen": 0}, "what": "one periodic stack of amorphous Zr₀.₆Si₀.₄O₂ and monolayer WS₂, with two interfaces", "formula": "W12Zr24H8O84S24Si16", "method": "A stack is periodic, with one perfect trigonal prismatic sheet of 12 formula units between the two faces of a film of the insulator. The film was melted and quenched alone by the learned potential PET-MAD, with every mass set to 25 u, and four hydrogens on each face, which extra anions balance (two H₂O in an oxide). Restraints kept it within 21 Å, the anions apart, and each hydrogen on an anion near its face. That potential, with D3's dispersion, laid the sheet on the film and set the stack's height. Then r²SCAN+rVV10 relaxed its atoms for up to about eight steps at Γ, and r²SCAN at one other k-point lined up the sheet and the film's middle by the potentials at their atoms. The insulator's edges are medians over 6 cells of the glass alone, which PET-MAD quenched and r²SCAN relaxed. They are from PBE0 with 1/ε∞ of exact exchange, in one snapshot of PET-MAD's zero-point and 300 K vibrations. The sheet is cut from the 2H crystal, as r²SCAN+rVV10 relaxes that. Its edges are the free sheet's in HSE06, each moved as spin–orbit coupling moves r²SCAN's. The code is our DFT code, but for the crystal, the spin–orbit shifts and the glass's ε∞, which are VASP's.", "check_against_measurements": {"summary": "This method failed its check, against 20 barriers for holes by photoemission on MoS₂ and WS₂ of one or more layers. A change of insulator was 1.31 eV off (root mean square), where 0.5 was allowed and predicting no change gives 1.28. The values were 1.0 eV off, and the worst, one each of TiO₂ and ZnO, 2.5 eV. Three changes of channel on silica were 0.95 eV off, against 0.57. Six conduction edges by internal photoemission were from 0.4 eV too low to 1.4 eV too high. These figures are from before hydrogen was tethered to the anions in the melt. The channel's gap, which the barrier for electrons subtracts, is unchecked, as are the density, the permittivity and the bonds.", "properties": {}}, "caveats": ["The barriers rest on the dipoles of the film's faces, which the potential and the assumed amount of hydrogen set, and the standard errors leave that out. The potential feels no long-range field, and nothing keeps a film unpolarised. So a stack's barriers are for the film's middle, between faces whose own can differ by 2 eV. An insulator that is grown on a sheet may meet it quite differently, and its screening of the sheet's gap isn't included.", "A stack has a gap if r²SCAN gives it over 0.3 eV at its one k-point. The others are averaged in, and the mean is unsound if they are the majority.", "By our own rule, a cell is partly crystallised if its cations' strongest Bragg peak is over half a perfect crystal's. Glassy ones have 0.15 to 0.4 of it, and some lie between.", "The hybrid's gaps of these glasses can miss those of real films by about 2 eV either way. Silica's is 9.9 eV against a measured 8.9 (Afanas'ev and Stesmans, 2000).", "The quick quench leaves defects in some films, such as molecules of water, or silicon with under four anions."], "against_photoemission": "This very pair wasn't compared. In the check's ZrO₂ on monolayer WS₂, the barrier for holes is 0.57 eV below one group's measured value. This design may miss by another amount.", "this_stack": {"electron_barrier_ev": 1.719, "hole_barrier_ev": 2.92, "r2scan_gap_at_one_k_point_ev": 2.494}, "mean_of_all_stacks": {"electron_barrier_ev": 1.64, "hole_barrier_ev": 2.997, "percent_with_a_gap": 100.0}, "partly_crystallised": false, "strongest_bragg_peak_of_the_cations": 0.228, "closest_pair_across_without_hydrogen": {"atoms": "S–O", "angstrom": 3.12}, "hydrogens_on_no_anion": 0, "oxygens_with_two_or_more_hydrogens": 1, "silicons_with_under_four_anions": 0, "quench_ps": 14.1, "structure_from_learned_potential": {"lattice_angstrom": [[10.97, 0.0, 0.0], [-5.485, 9.5, 0.0], [0.0, 0.0, 27.692]], "sites_fractional": [["W", 0.1553, 0.6439, 0.0549], ["S", 0.8223, 0.3106, 0.9985], ["S", 0.8217, 0.3099, 0.1114], ["W", 0.3225, 0.9768, 0.0546], ["S", 0.9887, 0.6434, 0.9984], ["S", 0.9892, 0.6451, 0.1112], ["W", 0.1544, 0.1428, 0.0551], ["S", 0.8215, 0.81, 0.998], ["S", 0.8217, 0.8099, 0.1104], ["W", 0.3215, 0.4771, 0.0554], ["S", 0.989, 0.1436, 0.9986], ["S", 0.9878, 0.1425, 0.1112], ["W", 0.4888, 0.8107, 0.0545], ["S", 0.1557, 0.477, 0.9989], ["S", 0.1551, 0.4777, 0.1115], ["W", 0.4898, 0.3103, 0.0553], ["S", 0.1554, 0.9774, 0.9984], ["S", 0.1548, 0.9756, 0.1105], ["W", 0.6556, 0.6434, 0.0547], ["S", 0.3215, 0.3099, 0.9997], ["S", 0.322, 0.3098, 0.1114], ["W", 0.8216, 0.9766, 0.0545], ["S", 0.4875, 0.642, 0.9989], ["S", 0.4894, 0.6447, 0.1111], ["W", 0.6553, 0.1433, 0.0547], ["S", 0.3215, 0.81, 0.9982], ["S", 0.3224, 0.8109, 0.1109], ["W", 0.8225, 0.4771, 0.0551], ["S", 0.4888, 0.1443, 0.9984], ["S", 0.4882, 0.1429, 0.1112], ["W", 0.988, 0.8097, 0.0544], ["S", 0.6562, 0.4771, 0.999], ["S", 0.6558, 0.4778, 0.1115], ["W", 0.9885, 0.3101, 0.0551], ["S", 0.6555, 0.9768, 0.9979], ["S", 0.6555, 0.9767, 0.1109], ["O", 0.5649, 0.9973, 0.3646], ["O", 0.9464, 0.0651, 0.6114], ["O", 0.1595, 0.7837, 0.6076], ["Zr", 0.1407, 0.4338, 0.712], ["O", 0.5772, 0.5106, 0.6879], ["Si", 0.8067, 0.376, 0.7676], ["O", 0.6489, 0.9443, 0.5838], ["O", 0.9127, 0.5371, 0.6028], ["O", 0.1866, 0.0869, 0.2155], ["Si", 0.5727, 0.128, 0.8199], ["O", 0.0313, 0.1387, 0.2847], ["O", 0.5104, 0.2284, 0.8359], ["O", 0.8709, 0.9017, 0.212], ["O", 0.3483, 0.5889, 0.7223], ["O", 0.7129, 0.8575, 0.6658], ["O", 0.0931, 0.0757, 0.8053], ["Zr", 0.3163, 0.5558, 0.452], ["O", 0.9507, 0.2784, 0.5688], ["Zr", 0.8256, 0.4784, 0.4207], ["Zr", 0.5786, 0.8843, 0.5135], ["Si", 0.0804, 0.2277, 0.3346], ["Zr", 0.9626, 0.9363, 0.4762], ["Si", 0.2822, 0.2029, 0.597], ["O", 0.7101, 0.5402, 0.3885], ["Zr", 0.0951, 0.2721, 0.5159], ["O", 0.4865, 0.7651, 0.8201], ["O", 0.4103, 0.7391, 0.5493], ["Zr", 0.0134, 0.6534, 0.7399], ["O", 0.3285, 0.1888, 0.7511], ["O", 0.897, 0.9652, 0.7389], ["Zr", 0.2165, 0.7869, 0.2841], ["Zr", 0.6256, 0.6621, 0.4062], ["O", 0.189, 0.1504, 0.494], ["O", 0.0741, 0.5953, 0.3075], ["O", 0.7782, 0.8628, 0.5213], ["Si", 0.1911, 0.722, 0.4216], ["O", 0.1943, 0.0285, 0.5874], ["O", 0.867, 0.5348, 0.7896], ["O", 0.0305, 0.6869, 0.4067], ["O", 0.2107, 0.6606, 0.4716], ["O", 0.0602, 0.8515, 0.7678], ["Zr", 0.8549, 0.9529, 0.2783], ["O", 0.7007, 0.2593, 0.4233], ["O", 0.7357, 0.2379, 0.8029], ["Si", 0.0804, 0.6178, 0.6194], ["O", 0.2446, 0.7791, 0.7463], ["O", 0.652, 0.657, 0.6084], ["O", 0.4992, 0.3936, 0.9044], ["O", 0.1268, 0.391, 0.3243], ["O", 0.151, 0.9351, 0.6779], ["O", 0.1011, 0.8783, 0.501], ["Si", 0.478, 0.354, 0.8473], ["O", 0.1617, 0.8986, 0.3224], ["Si", 0.9401, 0.2068, 0.6221], ["O", 0.8343, 0.8, 0.4266], ["O", 0.1415, 0.5552, 0.5787], ["O", 0.2204, 0.2307, 0.3546], ["O", 0.2772, 0.4824, 0.5219], ["Si", 0.3028, 0.5859, 0.5684], ["O", 0.1694, 0.3101, 0.7571], ["O", 0.9645, 0.4166, 0.7452], ["O", 0.5817, 0.0373, 0.8656], ["O", 0.4488, 0.9785, 0.4983], ["O", 0.8682, 0.8265, 0.3243], ["O", 0.9546, 0.3507, 0.4808], ["O", 0.4179, 0.2332, 0.5594], ["Si", 0.5495, 0.8744, 0.3284], ["O", 0.5668, 0.7518, 0.3572], ["Zr", 0.5137, 0.0536, 0.4268], ["O", 0.686, 0.343, 0.7278], ["O", 0.3153, 0.3014, 0.8335], ["O", 0.8461, 0.8314, 0.82], ["Zr", 0.7564, 0.5733, 0.6391], ["O", 0.939, 0.1088, 0.477], ["Zr", 0.5936, 0.0147, 0.6488], ["Si", 0.9712, 0.9277, 0.7838], ["O", 0.6288, 0.7138, 0.8943], ["Zr", 0.8584, 0.1975, 0.4283], ["O", 0.8803, 0.6519, 0.6947], ["Zr", 0.8872, 0.4211, 0.536], ["Zr", 0.0125, 0.8492, 0.3714], ["O", 0.8515, 0.534, 0.4888], ["O", 0.6555, 0.9917, 0.7301], ["Zr", 0.2835, 0.9825, 0.7334], ["Zr", 0.7929, 0.8744, 0.5934], ["O", 0.4347, 0.4696, 0.4198], ["Si", 0.2239, 0.2224, 0.7862], ["O", 0.793, 0.1706, 0.6478], ["Zr", 0.5054, 0.6462, 0.6666], ["O", 0.4594, 0.8139, 0.6735], ["O", 0.3955, 0.1527, 0.446], ["O", 0.0979, 0.5901, 0.6755], ["O", 0.4561, 0.0036, 0.785], ["O", 0.1722, 0.3443, 0.4441], ["O", 0.3999, 0.8085, 0.3005], ["Zr", 0.6412, 0.6984, 0.8249], ["Si", 0.7367, 0.9034, 0.7222], ["O", 0.5058, 0.0817, 0.5998], ["O", 0.9467, 0.411, 0.382], ["Si", 0.5621, 0.2393, 0.5826], ["O", 0.935, 0.8049, 0.6123], ["Zr", 0.2768, 0.2412, 0.4225], ["Zr", 0.2915, 0.0323, 0.5087], ["O", 0.0932, 0.0146, 0.4138], ["O", 0.0679, 0.3133, 0.6568], ["O", 0.6738, 0.9421, 0.2881], ["O", 0.3052, 0.8822, 0.412], ["O", 0.1997, 0.8278, 0.2164], ["O", 0.4566, 0.0809, 0.6927], ["O", 0.6758, 0.0241, 0.455], ["Zr", 0.5028, 0.2975, 0.6965], ["Si", 0.104, 0.8902, 0.6229], ["O", 0.5233, 0.7172, 0.4616], ["Zr", 0.4466, 0.8114, 0.7492], ["O", 0.9433, 0.1547, 0.3705], ["O", 0.6212, 0.3509, 0.628], ["O", 0.6847, 0.2918, 0.5433], ["O", 0.1942, 0.2692, 0.5773], ["O", 0.6224, 0.7525, 0.7479], ["O", 0.5773, 0.4965, 0.8177], ["O", 0.3408, 0.2457, 0.6502], ["O", 0.2176, 0.608, 0.3858], ["Si", 0.0859, 0.4984, 0.3485], ["O", 0.3568, 0.5508, 0.6178], ["H", 0.1979, 0.9126, 0.2078], ["H", 0.9634, 0.9335, 0.1987], ["H", 0.2328, 0.1675, 0.1946], ["H", 0.1577, 0.1193, 0.2437], ["H", 0.6533, 0.0866, 0.8896], ["H", 0.57, 0.6498, 0.919], ["H", 0.4871, 0.8224, 0.8469], ["H", 0.4248, 0.3307, 0.9257]]}, "structure_after_r2scan": {"lattice_angstrom": [[10.97, 0.0, 0.0], [-5.485, 9.5, 0.0], [0.0, 0.0, 27.692]], "sites_fractional": [["W", 0.1648, 0.5769, 0.0549], ["S", 0.8311, 0.2432, 0.9983], ["S", 0.8317, 0.243, 0.1117], ["W", 0.3313, 0.9099, 0.0548], ["S", 0.9979, 0.5762, 0.9982], ["S", 0.9984, 0.5774, 0.1116], ["W", 0.1637, 0.0759, 0.0544], ["S", 0.8306, 0.7427, 0.9979], ["S", 0.8315, 0.7432, 0.1114], ["W", 0.3311, 0.4106, 0.0552], ["S", 0.9972, 0.0763, 0.9978], ["S", 0.998, 0.0763, 0.1112], ["W", 0.4981, 0.744, 0.0551], ["S", 0.165, 0.4103, 0.9982], ["S", 0.1641, 0.4101, 0.1117], ["W", 0.4991, 0.2433, 0.0552], ["S", 0.1644, 0.9094, 0.9978], ["S", 0.1639, 0.9101, 0.1108], ["W", 0.6649, 0.5765, 0.0551], ["S", 0.3318, 0.2436, 0.9989], ["S", 0.3308, 0.2428, 0.1112], ["W", 0.831, 0.9096, 0.0547], ["S", 0.4977, 0.5772, 0.999], ["S", 0.4982, 0.5771, 0.1119], ["W", 0.6647, 0.0764, 0.0551], ["S", 0.3317, 0.7434, 0.9982], ["S", 0.3312, 0.7437, 0.1117], ["W", 0.8318, 0.4101, 0.0552], ["S", 0.4984, 0.0768, 0.9983], ["S", 0.4978, 0.0761, 0.1118], ["W", 0.9975, 0.743, 0.0546], ["S", 0.6658, 0.41, 0.9986], ["S", 0.6653, 0.4102, 0.1119], ["W", 0.9981, 0.2433, 0.0547], ["S", 0.6644, 0.9102, 0.9982], ["S", 0.6652, 0.9101, 0.1118], ["O", 0.5714, 0.0268, 0.3643], ["O", 0.9433, 0.0865, 0.6135], ["O", 0.1577, 0.8052, 0.6065], ["Zr", 0.1405, 0.4572, 0.7119], ["O", 0.5764, 0.534, 0.6882], ["Si", 0.8063, 0.4014, 0.7669], ["O", 0.646, 0.9644, 0.5846], ["O", 0.9113, 0.5588, 0.6032], ["O", 0.1696, 0.0778, 0.2155], ["Si", 0.5725, 0.1479, 0.8198], ["O", 0.0236, 0.1447, 0.2855], ["O", 0.5022, 0.2404, 0.8376], ["O", 0.8554, 0.8938, 0.2133], ["O", 0.349, 0.6112, 0.722], ["O", 0.7117, 0.8758, 0.6665], ["O", 0.0895, 0.0989, 0.806], ["Zr", 0.3161, 0.5756, 0.4512], ["O", 0.9469, 0.2977, 0.5686], ["Zr", 0.8236, 0.4975, 0.4204], ["Zr", 0.5775, 0.905, 0.5132], ["Si", 0.0751, 0.2399, 0.3342], ["Zr", 0.9621, 0.9581, 0.4769], ["Si", 0.2807, 0.2264, 0.5974], ["O", 0.713, 0.564, 0.3877], ["Zr", 0.0926, 0.2936, 0.5155], ["O", 0.4799, 0.7714, 0.8198], ["O", 0.408, 0.7607, 0.5497], ["Zr", 0.0145, 0.6781, 0.7398], ["O", 0.3255, 0.2085, 0.7514], ["O", 0.8973, 0.9845, 0.7387], ["Zr", 0.2079, 0.8022, 0.2854], ["Zr", 0.625, 0.6842, 0.4052], ["O", 0.1863, 0.1704, 0.4938], ["O", 0.0675, 0.6086, 0.3078], ["O", 0.7787, 0.8884, 0.522], ["Si", 0.1904, 0.7403, 0.4201], ["O", 0.1944, 0.0515, 0.5882], ["O", 0.8673, 0.5602, 0.7892], ["O", 0.0297, 0.7059, 0.406], ["O", 0.2099, 0.6797, 0.4704], ["O", 0.0631, 0.8764, 0.7681], ["Zr", 0.8447, 0.9609, 0.2776], ["O", 0.6991, 0.2807, 0.4243], ["O", 0.7323, 0.2639, 0.8021], ["Si", 0.0792, 0.6398, 0.6192], ["O", 0.2458, 0.8011, 0.7466], ["O", 0.6514, 0.6782, 0.608], ["O", 0.498, 0.4145, 0.9039], ["O", 0.1187, 0.4026, 0.323], ["O", 0.1515, 0.9538, 0.6782], ["O", 0.1018, 0.9002, 0.5015], ["Si", 0.4753, 0.3705, 0.8472], ["O", 0.1433, 0.9119, 0.3209], ["Si", 0.9372, 0.229, 0.6223], ["O", 0.8307, 0.8182, 0.4292], ["O", 0.1394, 0.5756, 0.5786], ["O", 0.2179, 0.2488, 0.3544], ["O", 0.2757, 0.5031, 0.5216], ["Si", 0.3013, 0.6067, 0.5679], ["O", 0.1688, 0.3322, 0.7565], ["O", 0.9642, 0.4406, 0.7451], ["O", 0.5891, 0.0582, 0.8638], ["O", 0.4445, 0.9971, 0.4979], ["O", 0.8485, 0.8394, 0.3284], ["O", 0.9543, 0.3723, 0.481], ["O", 0.4165, 0.2573, 0.5599], ["Si", 0.5464, 0.8982, 0.3291], ["O", 0.5585, 0.7745, 0.3589], ["Zr", 0.5117, 0.0745, 0.4265], ["O", 0.6887, 0.3707, 0.7261], ["O", 0.3139, 0.3234, 0.8332], ["O", 0.8457, 0.8507, 0.8203], ["Zr", 0.7562, 0.5958, 0.6395], ["O", 0.9377, 0.1311, 0.4766], ["Zr", 0.5909, 0.0373, 0.6487], ["Si", 0.971, 0.9492, 0.7842], ["O", 0.6197, 0.7158, 0.893], ["Zr", 0.8568, 0.2179, 0.428], ["O", 0.8797, 0.6755, 0.6949], ["Zr", 0.8876, 0.4446, 0.5358], ["Zr", 0.0013, 0.8638, 0.372], ["O", 0.8496, 0.5545, 0.4885], ["O", 0.6552, 0.0113, 0.7311], ["Zr", 0.2854, 0.0039, 0.7335], ["Zr", 0.7913, 0.8966, 0.5941], ["O", 0.4346, 0.4903, 0.4196], ["Si", 0.2217, 0.2436, 0.7862], ["O", 0.7894, 0.193, 0.6481], ["Zr", 0.5044, 0.6683, 0.666], ["O", 0.4599, 0.837, 0.6743], ["O", 0.3907, 0.1697, 0.4462], ["O", 0.0983, 0.6145, 0.6753], ["O", 0.4565, 0.0232, 0.7846], ["O", 0.1712, 0.3648, 0.4436], ["O", 0.3943, 0.8338, 0.303], ["Zr", 0.6411, 0.7117, 0.8236], ["Si", 0.7367, 0.9234, 0.7226], ["O", 0.5039, 0.1045, 0.5992], ["O", 0.9441, 0.426, 0.3826], ["Si", 0.5612, 0.2634, 0.5827], ["O", 0.935, 0.8285, 0.6125], ["Zr", 0.2729, 0.2586, 0.4222], ["Zr", 0.2913, 0.0539, 0.51], ["O", 0.0887, 0.0322, 0.4135], ["O", 0.0653, 0.3384, 0.6564], ["O", 0.6678, 0.9581, 0.2876], ["O", 0.3073, 0.8986, 0.4091], ["O", 0.192, 0.8298, 0.2166], ["O", 0.458, 0.107, 0.6926], ["O", 0.6727, 0.0451, 0.4555], ["Zr", 0.5014, 0.3214, 0.6968], ["Si", 0.1036, 0.912, 0.623], ["O", 0.5231, 0.7375, 0.4621], ["Zr", 0.4472, 0.8314, 0.7502], ["O", 0.9414, 0.1709, 0.3714], ["O", 0.6187, 0.3732, 0.6284], ["O", 0.684, 0.3168, 0.5435], ["O", 0.1898, 0.2888, 0.5772], ["O", 0.6225, 0.7727, 0.7482], ["O", 0.5769, 0.5095, 0.816], ["O", 0.3385, 0.2697, 0.6508], ["O", 0.2141, 0.6225, 0.385], ["Si", 0.0819, 0.5117, 0.3483], ["O", 0.3551, 0.5712, 0.6175], ["H", 0.1825, 0.9103, 0.2077], ["H", 0.9464, 0.9273, 0.1984], ["H", 0.2278, 0.1555, 0.1944], ["H", 0.1468, 0.1187, 0.2428], ["H", 0.6626, 0.1073, 0.8872], ["H", 0.5718, 0.6328, 0.9132], ["H", 0.4648, 0.8097, 0.8492], ["H", 0.4342, 0.3444, 0.9264]]}, "definitions": "The barrier for holes is the channel's valence edge less the insulator's, and that for electrons is the insulator's conduction edge less the channel's. By our own rule, the glass's valence edge passes over one filled level for every 20 anions, which in oxides usually puts it 0.2 to 0.7 eV under the highest, and with nitrogen can put it further. Its conduction edge passes over up to as many empty levels that are spread over fewer than ten atoms.", "run_times": ["r²SCAN and HSE06 on the channel in our DFT code, 2 runs (3 to 12 atoms): 22 to 28 s each on 16 vCPUs (AMD EPYC, Intel Xeon).", "melt, quench and vibrations of the glass with PET-MAD, 6 runs (105 atoms): 1,181 to 1,304 s each on 4 vCPUs (Intel Xeon).", "r²SCAN relaxation of the glass in our DFT code, 6 runs (105 atoms): 92 to 478 s each on 16 vCPUs (AMD EPYC, Intel Xeon).", "levels of the glass in our DFT code, once with HSE06 and twice with dielectric-dependent PBE0, 6 runs (105 atoms): 206 to 408 s each on 16 vCPUs (AMD EPYC, Intel Xeon).", "melt and quench of the film with PET-MAD, 16 runs (132 atoms): 2,262 to 4,418 s each on 4 vCPUs (AMD EPYC).", "relaxation of the sheet on the film with PET-MAD and D3, 16 runs (168 atoms): 488 to 730 s each on 4 vCPUs (AMD EPYC).", "r²SCAN+rVV10 relaxation of the stack in our DFT code, 16 runs (168 atoms): 62 to 149 s each on 16 vCPUs (AMD EPYC)."]}